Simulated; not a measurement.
{"formula": "CoInGaO4", "space_group": "Imma", "property": "Bader charges", "method": {"name": "r²SCAN+U (U = 2.3 eV on Co), with Bader's analysis of the density", "program": "our DFT code", "known_error": "In our tests on over 100 crystals, our DFT code's and VASP's mean charges of an element differed by 0.01 e in the median, and by about 0.3 e at most, in perchlorates, where our DFT code's match a calculation with all the electrons."}, "notes": ["A Bader charge is not an oxidation state: in a salt it's usually smaller, and in an alloy it also counts how the atoms share the space.", "Our own script averages the atoms' charges, and gives any maximum of the density on a bond between two like atoms of a non-metal or metalloid to those atoms.", "The remaining notes are on the crystal's structure and ground state.", "In our tests on oxides, the gap in r²SCAN with a U missed measured ones by 0.5 eV on average, and was about as often too wide as too narrow.", "r²SCAN+U can choose the wrong magnetic order, or give one to a crystal that really has none."], "structure": {"cell": {"a": 5.998, "b": 6.188, "c": 8.599}, "sites": [["Co", "4c", 0.25, 0.25, 0.25], ["In", "4a", 0, 0, 0], ["Ga", "4e", 0, 0.25, 0.6299], ["O", "8h", 0, 0.0053, 0.2506], ["O", "8i", 0.2498, 0.25, 0.0022]], "relaxed_in": "r²SCAN+U (U = 2.3 eV on Co)", "starting_structure": "a calculated one from the Alexandria database"}, "values": {"mean_charges_e": {"Co": 1.38, "In": 1.96, "Ga": 1.93, "O": -1.32}, "mean_basin_volumes_Å3": {"Co": 9.0, "In": 10.8, "Ga": 9.2, "O": 12.7}}, "ground_state": {"method": "r²SCAN+U", "program": "our DFT code", "energy_above_hull_meV_per_atom": 42, "magnetic_order": "antiferromagnetic"}, "run_times": {"this_property": ["Our DFT code, r²SCAN+U single point with Bader charges (28 atoms, 144 k-points, spin-polarised): 68 s on 16 vCPUs (AMD EPYC)."]}}